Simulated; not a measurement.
{"formula": "MgCr2Sb2(PO4)4", "space_group": "P-1", "property": "Bader charges", "method": {"name": "r²SCAN+U (U = 1 eV on Cr), with Bader's analysis of the density", "program": "our DFT code", "known_error": "In our tests on over 100 crystals, our DFT code's and VASP's mean charges of an element differed by 0.01 e in the median, and by about 0.3 e at most, in perchlorates, where our DFT code's match a calculation with all the electrons."}, "notes": ["Sites are numbered by element in the order of the structure's list, and are given only where an element's atoms differ by 0.05 e or more.", "A Bader charge is not an oxidation state: in a salt it's usually smaller, and in an alloy it also counts how the atoms share the space.", "Our own script averages the atoms' charges, and gives any maximum of the density on a bond between two like atoms of a non-metal or metalloid to those atoms.", "The values leave out spin–orbit coupling.", "The remaining notes are on the crystal's structure and ground state.", "In our tests on oxides, the gap in r²SCAN with a U missed measured ones by 0.5 eV on average, and was about as often too wide as too narrow.", "r²SCAN+U can choose the wrong magnetic order, or give one to a crystal that really has none."], "caution": "The crystal's structure or ground state is in some doubt; see the notes after the results.", "structure": {"cell": {"a": 4.815, "b": 6.451, "c": 11.058, "alpha": 83.92, "beta": 88.45, "gamma": 89.41}, "sites": [["Mg", "1a", 0, 0, 0], ["Cr", "2i", 0.1021, 0.7893, 0.3097], ["Sb", "2i", 0.4928, 0.6674, 0.7808], ["P", "2i", 0.0449, 0.2599, 0.3946], ["P", "2i", 0.4056, 0.1862, 0.8683], ["O", "2i", 0.0876, 0.2291, 0.5284], ["O", "2i", 0.1882, 0.463, 0.3314], ["O", "2i", 0.204, 0.0981, 0.3222], ["O", "2i", 0.2681, 0.738, 0.6319], ["O", "2i", 0.2663, -0.0208, 0.843], ["O", "2i", 0.2802, 0.2349, -0.0101], ["O", "2i", 0.322, 0.3544, 0.7639], ["O", "2i", 0.2727, 0.8257, 0.1344]], "relaxed_in": "r²SCAN+U (U = 1 eV on Cr)", "starting_structure": "a calculated one from the Materials Project"}, "values": {"mean_charges_e": {"Mg": 1.78, "Cr": 1.56, "Sb": 2.1, "P": 3.86, "O": -1.53}, "charges_of_unlike_sites_e": {"O1": -1.53, "O2": -1.5, "O3": -1.5, "O4": -1.48, "O5": -1.58, "O6": -1.6, "O7": -1.52, "O8": -1.58}, "mean_basin_volumes_Å3": {"Mg": 5.0, "Cr": 12.2, "Sb": 19.5, "P": 2.8, "O": 15.8}}, "ground_state": {"method": "r²SCAN+U", "program": "our DFT code", "energy_above_hull_meV_per_atom": 123, "magnetic_order": "ferromagnetic", "kind_of_order_is_decided_in_this_method": false}, "notes_on_the_results": {"notes": ["The basins leave out 3% of the cell, where the density is under 0.001 electrons per bohr³.", "The remaining notes are on the crystal's structure and ground state.", "The magnetic order is undecided, since the lowest states are too close to rank with confidence."]}, "run_times": {"this_property": ["Our DFT code, r²SCAN+U single point with Bader charges (25 atoms, 120 k-points, spin-polarised): 72 s on 16 vCPUs (AMD EPYC)."]}}